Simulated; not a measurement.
{"formula": "LiAgZrSe3", "space_group": "P2_1/m", "property": "Bader charges", "method": {"name": "r²SCAN, with Bader's analysis of the density", "program": "our DFT code", "known_error": "In our tests on over 100 crystals, our DFT code's and VASP's mean charges of an element differed by 0.01 e in the median, and by about 0.3 e at most, in perchlorates, where our DFT code's match a calculation with all the electrons."}, "notes": ["Sites are numbered by element in the order of the structure's list, and are given only where an element's atoms differ by 0.05 e or more.", "A Bader charge is not an oxidation state: in a salt it's usually smaller, and in an alloy it also counts how the atoms share the space.", "Our own script averages the atoms' charges, and gives any maximum of the density on a bond between two like atoms of a non-metal or metalloid to those atoms.", "The remaining notes are on the crystal's structure and ground state.", "r²SCAN puts Cu's and Ag's filled d levels too high, so such a compound's gap is typically 0.6 to 1.1 eV too narrow, and can close."], "structure": {"cell": {"a": 7.98, "b": 3.868, "c": 9.162, "beta": 101.87}, "sites": [["Li", "2e", 0.1422, 0.25, 0.1457], ["Ag", "2e", 0.436, 0.25, 0.894], ["Zr", "2e", 0.8172, 0.25, 0.3395], ["Se", "2e", 0.3903, 0.25, 0.6113], ["Se", "2e", 0.7808, 0.25, 0.0373], ["Se", "2e", 0.9313, 0.25, 0.6512]], "relaxed_in": "r²SCAN", "starting_structure": "a calculated one from the Open Quantum Materials Database"}, "values": {"mean_charges_e": {"Li": 0.91, "Ag": 0.21, "Zr": 2.03, "Se": -1.05}, "charges_of_unlike_sites_e": {"Se1": -0.87, "Se2": -1.07, "Se3": -1.22}, "mean_basin_volumes_Å3": {"Li": 4.4, "Ag": 20.3, "Zr": 13.5, "Se": 33.3}}, "ground_state": {"method": "r²SCAN", "program": "our DFT code", "energy_above_hull_meV_per_atom": 49, "magnetic_order": "none"}, "run_times": {"this_property": ["Our DFT code, r²SCAN single point with Bader charges (12 atoms, 150 k-points): 55 s on 4 vCPUs (Intel Xeon)."]}}